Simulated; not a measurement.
{"formula": "Pr2ZnPdO6", "space_group": "P2_1/c", "property": "relaxed structure and formation energy", "method": {"name": "r²SCAN", "program": "our DFT code", "known_error": "On compounds of trivalent lanthanides with 4f in the core in our tests, it missed measured volumes by 1.5% and five formation enthalpies by 0.1 eV per atom on average. Its competing phases and elements may have used any of our builds. Put on one zero, their energies agreed within 0.13 meV per atom in nine of ten, but about one magnetic run in fifty ended in another state."}, "notes": ["A learned potential took the relaxation's first steps, and DFT finished it. No distortion of lower symmetry was looked for, except any that an order of spins or orbitals brings, so the crystal may be unstable against one.", "The hull is built from a list of measured and predicted phases of these elements, in the same method. Most of those were relaxed by a learned potential and then loosely by DFT, which in a few left the potential's cell as it was.", "A label such as O1 counts that element's sites, in the structure's order.", "Our list of phases has no other structure of this formula, so none was compared.", "Pr is calculated as trivalent, with its 4f electrons held in the core, so their moment and levels are left out. Its PAW file is pslibrary's, regenerated with an added f projector that was set by agreement with VASP.", "Holding 4f in the core leaves false steps in formation energy from one lanthanide to the next. In our tests against measurement, and relative to La₂O₃, the sesquioxides in plain r²SCAN are bound too weakly by 0.4 eV for each Pr, 0.25 for Nd and 0.1 for Sm, and too strongly by up to 0.1 for Tb to Er and 0.2 for Tm. Gd's and Lu's, with 4f in the valence, are 0.15 and 0.2 too weak on that scale. The steps are smaller in alloys. The energy above the hull mostly cancels these steps. A frozen 4f shell overstates the lanthanides' contraction. In our r²SCAN tests against measured cells, insulators' volumes were typically 2% too large with Pr or Nd and 1 to 2% too small with Dy to Tm, against 0.5% too large with Y, La or Lu. Pr's filled 4f level can really lie above the anions' bands, and narrow the gap greatly. Pr₂O₃'s measured optical gap is 3.9 eV (quoted by Boust et al., arXiv:2110.00400), while in our test HSE06 gave 5.3 with Pr's 4f shell frozen.", "The gap of an oxide of Zn, Cd, In or tetravalent Sn in r²SCAN is often half the real one."], "structure": {"cell": {"a": 5.512, "b": 5.7, "c": 9.584, "beta": 125.06}, "sites": [["Pr", "4e", 0.2637, 0.0581, 0.7496], ["Zn", "2a", 0, 0, 0], ["Pd", "2d", 0.5, 0, 0.5], ["O", "4e", 0.1632, 0.0226, 0.2525], ["O", "4e", 0.2543, 0.702, 0.047], ["O", "4e", 0.349, 0.2097, 0.048]], "relaxed_in": "r²SCAN", "before_relaxation": {"source": "a calculated one from the Alexandria database", "space_group": "P2_1/c", "cell": {"a": 5.545, "b": 5.816, "c": 9.65, "beta": 124.97}, "sites": [["Pr", "4e", 0.2666, 0.0648, 0.7494], ["Zn", "2a", 0, 0, 0], ["Pd", "2d", 0.5, 0, 0.5], ["O", "4e", 0.1534, 0.0298, 0.2522], ["O", "4e", 0.2531, 0.6983, 0.0507], ["O", "4e", 0.3585, 0.2064, 0.0526]]}}, "values": {"formation_energy_eV_per_atom": -2.359, "energy_above_hull_meV_per_atom": 0, "band_gap_eV": 1.73, "gap_is_direct": true, "least_direct_gap_eV": 1.73, "density_g_per_cm3": 7.41, "volume_Å3_per_atom": 12.32, "magnetic_order_without_4f_moments": "none", "dimensions_of_bonding": 3, "is_polar": false, "nearest_neighbours_Å": {"Pd–O": 2.01, "Zn–O": 2.05, "Pr–O": 2.39}, "neighbours": {"Pr": "8 O at 2.39 to 2.76 Å [1 more O at 3.20 Å]", "Zn": "6 O (2 at 2.05 and 4 at 2.08 Å) [ZnO₆ octahedron]", "Pd": "6 O (2 at 2.01 and 4 at 2.02 Å) [PdO₆ octahedron]", "O1": "1 Pd at 2.01 Å, 1 Zn at 2.05 Å (Pd–O–Zn 151°) and 2 Pr at 2.39 and 2.46 Å", "O2": "1 Pd at 2.02 Å, 1 Zn at 2.08 Å (Pd–O–Zn 151°) and 3 Pr (1 at 2.42, 1 at 2.60 and 1 at 2.75 Å)", "O3": "1 Pd at 2.02 Å, 1 Zn at 2.08 Å (Pd–O–Zn 150°) and 3 Pr (1 at 2.43, 1 at 2.60 and 1 at 2.76 Å)"}, "shortest_distances_of_other_pairs_Å": {"Pr–Zn": 3.19, "Pr–Pd": 3.2, "Pr–Pr": 3.86, "Zn–Pd": 3.92}, "lowest_mixture_of_other_formulas": [{"formula": "Pr5Pd2O12", "space_group": "C2/m", "share_of_atoms": 0.633, "formation_energy_eV_per_atom": -2.558, "structure_is_from": "Alexandria"}, {"formula": "ZnO", "space_group": "P6_3mc", "share_of_atoms": 0.2, "formation_energy_eV_per_atom": -1.636, "structure_is_from": "the Materials Project"}, {"formula": "Pr2Pd2O7", "space_group": "Fd-3m", "share_of_atoms": 0.092, "formation_energy_eV_per_atom": -1.974, "structure_is_from": "Alexandria"}, {"formula": "Pr2Pd2O5", "space_group": "P4_2/m", "share_of_atoms": 0.075, "formation_energy_eV_per_atom": -2.319, "structure_is_by_analogy": true}], "energy_above_that_mixture_meV_per_atom": -57}, "notes_on_the_results": {"notes": ["Through its 8 O, Pr shares faces with 1 Zn and 1 Pd, edges with 4 Pr, 2 Zn and 2 Pd, and corners with 6 Pr, 1 Zn and 1 Pd. Through its 6 O, Zn shares faces with 2 Pr, edges with 4 Pr, and corners with 2 Pr and 6 Pd. Through its 6 O, Pd shares faces with 2 Pr, edges with 4 Pr, and corners with 2 Pr and 6 Zn.", "The formation energy is relative to double hcp Pr, hcp Zn, fcc Pd (ferromagnetic in r²SCAN, unlike the real metal; the moments lower that metal by about 10 meV per Pd atom) and O₂ molecules.", "The relaxed crystal is itself among the listed phases, one from Alexandria.", "No moments survive from a start with parallel spins.", "The band gap is direct, at the zone-boundary point k = (0.5, 0.5, −0.5). Here k is in the reciprocal axes of the conventional cell."]}, "run_times": {"relaxation_and_ground_state": ["The learned potential PET-OMat, first guess at the structure, which DFT may not use (20 atoms): 14 s on 4 vCPUs (AMD EPYC).", "Our DFT code, r²SCAN single point (20 atoms, 36 k-points, spin-polarised): 34 s on 4 vCPUs (Intel Xeon).", "Our DFT code, r²SCAN single point (20 atoms, 150 k-points): 12 s on 16 vCPUs (Intel Xeon).", "Our DFT code, r²SCAN relaxation (20 atoms, 36 k-points, 5 steps): 11 s on 16 vCPUs (Intel Xeon).", "Our DFT code, r²SCAN single point with band energies (20 atoms, 36 k-points, bands at 92 k-points): 10 s on 16 vCPUs (Intel Xeon).", "Our DFT code, r²SCAN single point with band energies (20 atoms, 36 k-points, bands at 5 k-points): 18 s on 4 vCPUs (Intel Xeon).", "Together these used 13 vCPU-minutes."]}}